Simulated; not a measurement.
{"formula": "Pd4Sb", "space_group": "Cmmm", "property": "orbital make-up of the electronic states", "method": {"name": "r²SCAN, with Löwdin's projections of the states", "program": "our DFT code", "known_error": "In our tests on 61 crystals, our DFT code and VASP agreed within 0.05 eV on a centre and 1 point on a share nine times in ten, but another choice of orbitals often changes a share by 10 to 60% of itself, and typically moves a centre by 0.1 eV, or by 0.3 for an early metal's d and 0.7 for a metal's p."}, "notes": ["Our DFT code projects the states on free atoms' orbitals, made orthogonal by Löwdin's method, and our own script averages over energy, so counts and shares are approximate.", "A shell's centre is the mean energy of the middle 80% of its filled states, over all its element's atoms, and its marks are the means around their 10% and 90% points. Its count includes its share of the bonds, so a formally empty shell has one too.", "Energies are from the Fermi level, and states are counted down to −12 eV, or −17 for Sb 5s and Sb 5p. A shell may have gaps between its marks, so its centre is a mean and needn't be a level. Weight in a distant band can pull a mark far out, and the centre too.", "Densities of states are of both spins, and are converged to about 5%, except beside narrow peaks and in dips. Those at the Fermi level are averaged over about 0.1 eV, so beside a steep edge they take in its tail.", "The rest of the states lies in shells that aren't named, such as most elements' outer s, or in no orbital, as between the atoms. Most metals' empty p shells aren't projected on, so their neighbours' counts and shares take in part of that weight.", "These states are calculated without spin–orbit coupling, which would split Sb 5p."], "values": {"filled_shells": {"Pd 4d": {"electrons_per_atom": 9.4, "centre_eV": -2.74, "lower_mark_eV": -4.7, "upper_mark_eV": -1.1}, "Sb 5s": {"electrons_per_atom": 1.5, "centre_eV": -10.35, "lower_mark_eV": -11.2, "upper_mark_eV": -3.7}, "Sb 5p": {"electrons_per_atom": 3.1, "centre_eV": -4.48, "lower_mark_eV": -5.9, "upper_mark_eV": -1.3}}, "states_at_the_fermi_level_per_eV_per_atom": 0.44, "mean_states_per_eV_per_atom_in_ranges_from_the_fermi_level": {"−1.5 to 0 eV": 1.22, "−0.3 to 0 eV": 0.5, "0 to 0.3 eV": 0.38, "0 to 1.5 eV": 0.38}, "shares_at_the_fermi_level_percent": {"Pd 4d": 59, "Sb 5p": 19, "Sb 5s": 5, "the rest": 18}, "states_at_the_fermi_level_per_eV_per_atom_of_its_element": {"Pd 4d": 0.33, "Sb 5s": 0.11, "Sb 5p": 0.41}}, "structure": {"cell": {"a": 4.058, "b": 10.774, "c": 3.99}, "sites": [["Pd", "4i", 0, 0.3429, 0], ["Pd", "4j", 0, 0.1577, 0.5], ["Sb", "2a", 0, 0, 0]], "relaxed_in": "r²SCAN", "starting_structure": "a calculated one from the Alexandria database"}, "ground_state": {"method": "r²SCAN", "program": "our DFT code", "energy_above_hull_meV_per_atom": 71, "magnetic_order": "none"}, "notes_on_the_results": {"notes": ["Within 1.5 eV of the Fermi level the density of states, per eV and atom and averaged over about 0.1 eV, is highest (2.36) at −1.40 eV. It stays above half of that from −1.78 to −0.88 eV, which reaches beyond those 1.5 eV. Within 1.5 eV of the Fermi level it is lowest (0.31) at +0.30 eV.", "The remaining notes are on the crystal's structure and ground state.", "Another structure of this formula, one built by analogy with a form of LiPd₃Sb, in space group P-1, lies 64 meV per atom below the crystal."]}, "run_times": {"this_property": ["Our DFT code, r²SCAN single point with density of states (5 atoms, 9×9×9 k-mesh, 17×17×17 k-mesh for the density of states): 34 s on 16 vCPUs (Intel Xeon)."]}}